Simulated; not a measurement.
{"formula": "Cr2NiB2", "space_group": "Immm", "property": "magnetic ground state among collinear orders", "method": {"name": "r²SCAN", "program": "dft", "known_error": "On insulators without a U in our tests, it told rightly whether a magnet has a net moment or is an antiferromagnet in 124 of 135, missed measured ordered moments by 0.4 μB on average, and gave an order to 9 of 22 that really have none. Its competing phases and elements may have used one too. Put on one zero, their energies agreed within 0.13 meV per atom in nine of ten, but about one magnetic run in fifty ended in another state."}, "notes": ["The moments are spins alone, and a site's is that within a sphere whose radius is about 0.4 of its atom's shortest bond.", "r²SCAN puts the magnetic metals Cr, Fe and Co too low in energy beside many of their compounds, so one that has been made can seem unstable, most of all where that element is among its competing phases."], "caution": "Some of these results are doubtful; see the notes after them.", "values": {"magnetic_order": "antiferromagnetic", "kind_of_order_is_decided_in_this_method": true, "net_moment_μB_per_formula_unit": 0.0, "site_moments_μB": {"Cr": [1.89, -1.89]}, "list_of_orders": [{"order": "the ground state's order (spins opposed in all of the Cr–Cr pairs at 2.76 Å)", "energy_meV_per_magnetic_atom": -230}, {"order": "spins opposed in 4/5 of the Cr–Cr pairs at 2.76 Å (1.3 μB on Cr)", "energy_meV_per_magnetic_atom": -57}, {"order": "spins opposed in 3/5 of the Cr–Cr pairs at 2.76 Å (1.2 μB on Cr)", "energy_meV_per_magnetic_atom": -41}, {"order": "spins opposed in 2/5 of the Cr–Cr pairs at 2.76 Å (1.3 μB on Cr)", "energy_meV_per_magnetic_atom": -31}, {"order": "parallel spins (0.5 μB on Cr)", "energy_meV_per_magnetic_atom": 0}]}, "structure": {"cell": {"a": 2.968, "b": 4.452, "c": 6.874}, "sites": [["Cr", "4i", 0, 0, 0.2989], ["Ni", "2b", 0, 0.5, 0.5], ["B", "4g", 0, 0.3065, 0]], "relaxed_in": "r²SCAN", "starting_structure": "a guess, made by putting other elements into another crystal's structure, and relaxing or resizing it with learned potentials"}, "ground_state": {"method": "r²SCAN", "program": "dft", "energy_above_hull_meV_per_atom": 7}, "notes_on_the_results": {"notes": ["By their coarse meshes of k-points, the list's energies can be several meV off.", "Learned potentials relaxed some other structures of this formula and put them higher, and DFT didn't calculate them, so one may still be lower.", "Spins are opposed in all of the Cr–Cr pairs at 2.76 Å and in none at 2.97 Å. The spins form alternating (011) layers, 1.5 to 2.2 Å apart.", "This is the lowest state found from 24 collinear starts. The list's distances and energies, per Cr, are from rougher runs with fewer k-points, on one structure close to the final one. With the two compared states relaxed and with the full k-points, this state lies 146 meV per Cr below the state without moments. The list leaves out further states, from −1.0 up.", "Calculated moments can open a gap as narrow as this crystal's in one that is really a metal, as r²SCAN's do in TaSe₂, though a real gap may also be wider."]}}